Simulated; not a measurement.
{"formula": "Sm2Co5B2", "space_group": "Cmcm", "property": "magnetic ground state among collinear orders", "method": {"name": "r²SCAN", "program": "our DFT code", "known_error": "On metals of V to Ni other than oxides and halides in our tests, it told rightly whether a magnet has a net moment or is an antiferromagnet in 82 of 96, made strong magnets' net moments 14% too large on average, and gave moments to 13 of 22 that have no magnetic order. Its competing phases and elements may have used any of our builds. Put on one zero, their energies agreed within 0.13 meV per atom in nine of ten, but about one magnetic run in fifty ended in another state."}, "notes": ["The moments are spins alone, and a site's is that within a sphere whose radius is about 0.4 of its atom's shortest bond.", "A label such as Sm2 counts that element's sites, in the structure's order.", "Moments that are too large can reverse the polarisation's sign, as they do in iron.", "Sm is calculated as trivalent, with its 4f electrons held in the core, so their moment and levels are left out. Its PAW file is pslibrary's, regenerated with an added f projector that was set by agreement with VASP.", "r²SCAN puts the magnetic metals Cr, Fe and Co too low in energy beside many of their compounds, so one that has been made can seem unstable, most of all where that element is among its competing phases.", "In our tests r²SCAN made most magnetic metals' net moments too large, a few by over half. A weak moment can be several times too large, and even a large one may not be real."], "caution": "Some of these results are doubtful; see the notes after them.", "values": {"magnetic_order_without_4f_moments": "ferrimagnetic", "kind_of_order_is_decided_in_this_method": false, "net_moment_without_4f_moments_μB_per_formula_unit": 1.61, "magnetisation_without_4f_moments_T": 0.16, "site_moments_without_4f_moments_μB": {"Sm2": -0.11, "Co1": 1.6, "Co4": 0.25, "Co2": -0.45, "Co5": 1.02, "Co3": -0.81}, "spin_polarisation_at_fermi_level_percent_without_4f_moments": -13, "list_of_orders": [{"order": "spins opposed in none of the Co–Co pairs at 2.53 Å, none at 2.55 Å, 2/3 at 2.60 Å, none at 5.71 Å and 2/3 at 5.74 Å", "energy_meV_per_magnetic_atom": -11.4}, {"order": "the ground state's order (spins opposed in 2/3 of the Co–Co pairs at 2.53 Å, 1/3 at 2.55 Å, 2/3 at 2.60 Å, none at 5.71 Å and half at 5.74 Å)", "energy_meV_per_magnetic_atom": -3.7}, {"order": "spins opposed in 2/3 of the Co–Co pairs at 2.53 Å, 1/3 at 2.55 Å, 2/3 at 2.60 Å, 1/3 at 5.71 Å and half at 5.74 Å", "energy_meV_per_magnetic_atom": -2.2}, {"order": "spins opposed in none of the Co–Co pairs at 2.53 Å, none at 2.55 Å, none at 2.60 Å, all at 5.71 Å and none at 5.74 Å", "energy_meV_per_magnetic_atom": -0.4}, {"order": "parallel spins", "energy_meV_per_magnetic_atom": 0}]}, "structure": {"cell": {"a": 5.087, "b": 8.988, "c": 19.861}, "sites": [["Sm", "8f", 0, 0.3158, 0.1756], ["Sm", "8f", 0, 0.333, 0.0218], ["Co", "4a", 0, 0, 0], ["Co", "4c", 0, 0.8166, 0.25], ["Co", "8f", 0, 0.1776, 0.609], ["Co", "8g", 0.2491, 0.5681, 0.25], ["Co", "16h", 0.2454, 0.0673, 0.1054], ["B", "8f", 0, 0.0152, 0.6783], ["B", "8f", 0, 0.3489, 0.6754]], "relaxed_in": "r²SCAN", "starting_structure": "a calculated one from the Materials Project"}, "ground_state": {"method": "r²SCAN", "program": "our DFT code", "energy_above_hull_meV_per_atom": 68}, "notes_on_the_results": {"notes": ["By their coarse meshes of k-points, the list's energies can be several meV off.", "The polarisation is averaged over about 0.1 eV, and is negative since it favours the minority spin.", "The crystal's relaxation began in space group P6_3/mmc with 36 atoms in the primitive cell, and didn't keep that symmetry.", "The magnetic order is undecided, since the lowest states are too close to rank with confidence. One of them has opposed spins and no net moment, and the values are for another. Spins are parallel out to 2.51 Å, and opposed in all of the Co3–Co5 pairs at 2.53 Å and in none of the Co5–Co5 pairs at 2.59 Å. That leaves out the Co atoms with smaller moments.", "This is the lowest state found from 55 collinear starts. The list's distances and energies, per magnetic atom, are from rougher runs with fewer k-points, on the structure relaxed from parallel spins. With the two compared states relaxed and with the full k-points, this state lies 21 meV per magnetic atom below parallel spins. The order that is lowest in the list ends 1.1 meV per magnetic atom above this one. The list leaves out further states, from +1.1 up. The atoms that count as magnetic here are 7/10 of the Co.", "This order ends lower than in the list, after a relaxation that strains the crystal by up to 1.1% and shifts atoms by up to 0.16 Å."]}}